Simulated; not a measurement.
{"material": "amorphous SiO₂/largely crystalline HfO₂ with an oxide layer of 75% Na and 25% Tb", "family": "dipole layers between amorphous silica and largely crystalline hafnia", "design": {"dopant": "Na", "codopant": "Tb", "share": 25}, "added_cations_1e14_per_cm2": {"Na": 5.44, "Tb": 1.81}, "method": "Learned potentials made this structure. NEP89 quenched the two films, and PET-MAD relaxed them, and then, with every mass set to 25 u, melted the middle of the stack at 5000 K, held it at 3200 K for 4.5 ps, cooled it to 1400 K in 9 ps and then to 100 K, and relaxed it. r²SCAN in our DFT code at 500 eV (PAW, Γ point, dipole correction) then relaxed it for up to 12 steps, towards 0.12 eV/Å. Atoms tagged 0 stayed where the potentials put them, and those tagged 2 moved as one body. The undoped stacks' and crystalline oxides' values were calculated beforehand in our DFT code, with the same PAW files. A threshold shift is the vacuum step of a blank, which is the same stack with a layer of HfO₂, less this stack's. The learned potential is poor for open 4f shells, so it melted Y in place of Tb, and only the DFT relaxation tells the two apart. There Tb is trivalent, with its 4f electrons held in the core, so their levels are left out of the gap.", "check_against_measurements": "This method missed its check: for six elements, differences between mean shifts were 0.32 V off, where 0.25 was allowed and predicting no change gives 0.44. That supports a large change's direction, and not its size. The other quantities are unchecked. No measured shift was compared for Na. No measured shift was compared for Tb.", "limits": "There is no silicon channel, gate metal or fixed charge, and the layer was put at the interface by hand. The potentials have no explicit long-range electrostatics. PET-MAD's energies favour large dipoles more than r²SCAN's do, so it probably exaggerates differences between layers. The slab's free faces can set its gap. The melt's height is fixed by an assumed volume for each oxide, which the added thickness mostly repeats.", "note": "This is one small glass. Its step scatters from glass to glass by 0.6 to 1.2 V, depending on the layer, so only the mean of many is a prediction. A state's shares are as our DFT code divides it among the atoms, and another division would give other shares.", "caution": "Some of these results are doubtful; see the notes after them.", "zero_of_the_shifts": "The blank only adds HfO₂ to HfO₂, which should shift nothing, yet its vacuum step lies 0.26 ± 0.05 V from that of the stack with no layer, for an unknown cause. So the zero of these shifts is unsure by about that much, and those from the blank were mostly more negative than the measured ones.", "threshold_shift_of_all_cells_V": {"mean": -1.317, "standard_error": 0.083, "cells": 126, "mean_from_the_stack_with_no_layer": -1.059}, "r2SCAN": {"vacuum_step_hafnia_less_silica_eV": -2.111, "slab_gap_eV": 3.514, "highest_filled_state_shares": {"Si": 0.04, "O": 0.94, "Hf": 0.01, "Na": 0.02, "Tb": 0.0}, "lowest_empty_state_shares": {"Si": 0.0, "O": 0.38, "Hf": 0.62, "Na": 0.0, "Tb": 0.0}, "threshold_shift_V": 1.26, "largest_force_left_eV_per_angstrom": 0.089, "dopants": {"Na": {"effective_coordination_number": 4.46, "oxygen_bond_angstrom": 2.488, "share_of_its_oxygens_on_Si": 0.62, "share_of_its_oxygens_on_Hf": 0.38}, "Tb": {"effective_coordination_number": 5.23, "oxygen_bond_angstrom": 2.248, "share_of_its_oxygens_on_Si": 0.45, "share_of_its_oxygens_on_Hf": 0.55}}, "Si_O_Si_bridges": 46, "oxygens_on_one_Si": 5, "O_O_bonds": 0}, "structure_from_the_learned_potentials": {"cell_angstrom": [10.5, 10.5, 28.0], "elements": "Si O Si O O O O O O Si O O O O Si Si O Si O Si O O O O Si O Si Si O O Si O O Si Si Si O O O Si O Si O O O Si Si Si Si O O O O O O O O O O O Si Si O O Si O O Si O O O O O O O Hf Hf O O Hf O O O Hf O O Hf O Hf O O Hf O Hf O O Hf Hf O O Hf O O Hf O O O O Hf Hf Hf O O O O O Hf O Hf O O O O O O O O Hf Hf O O O Hf Hf Hf O O O O O O Hf Hf O Na Na O O O Na Na Tb O O Tb Na O Na", "tags": "00010100001101010001111001111001111101100101001000011001000111011110001111212111112121212121211111221211212122221112212222211211122122121222122211111111111111", "positions_angstrom": [[9.522, 5.212, 6.238], [1.116, 10.161, 7.448], [8.882, 2.516, 6.231], [3.272, 9.16, 11.332], [2.77, 6.05, 5.405], [8.999, 3.637, 12.515], [8.828, 3.955, 5.454], [6.67, 3.954, 8.804], [2.35, 8.626, 5.523], [1.227, 9.735, 5.859], [9.375, 8.524, 12.132], [8.807, 3.72, 15.831], [7.623, 1.512, 5.964], [1.382, 7.912, 12.767], [9.323, 7.994, 6.178], [3.375, 4.488, 8.966], [2.025, 3.406, 5.143], [4.542, 7.228, 8.688], [2.175, 1.933, 7.194], [2.618, 0.065, 11.118], [8.523, 1.354, 10.325], [0.197, 1.372, 8.979], [1.008, 10.233, 11.587], [5.944, 7.46, 7.87], [6.15, 8.318, 6.49], [3.459, 1.192, 11.943], [8.074, 7.591, 11.517], [9.774, 8.098, 9.245], [2.634, 0.566, 9.56], [8.635, 5.38, 7.606], [1.447, 2.0, 5.736], [6.575, 7.935, 11.956], [5.807, 1.985, 10.75], [4.868, 8.559, 11.595], [9.161, 4.854, 11.521], [1.605, 4.607, 11.41], [1.71, 0.561, 5.016], [4.197, 3.142, 9.235], [4.185, 7.528, 12.836], [3.375, 7.465, 5.974], [9.518, 6.581, 5.395], [5.155, 1.167, 12.032], [7.717, 8.217, 6.07], [4.336, 5.737, 9.269], [3.365, 7.484, 7.599], [2.111, 4.739, 6.119], [0.484, 8.596, 11.609], [8.258, 4.146, 8.581], [6.875, 0.624, 7.13], [3.033, 4.495, 7.415], [9.944, 7.774, 7.684], [5.65, 1.72, 13.417], [0.191, 5.423, 11.628], [5.924, 9.937, 6.582], [8.842, 2.826, 7.829], [9.722, 9.651, 9.594], [4.935, 7.755, 5.518], [0.576, 4.932, 6.618], [10.242, 9.147, 5.489], [0.58, 7.769, 10.2], [9.18, 0.585, 9.109], [5.727, 2.64, 9.272], [5.98, 1.523, 8.122], [8.436, 7.448, 9.924], [2.658, 6.888, 13.142], [8.972, 4.403, 9.988], [5.519, 10.072, 11.91], [1.67, 0.915, 8.346], [10.326, 1.927, 5.859], [8.086, 10.448, 7.975], [2.022, 4.55, 9.837], [2.692, 5.551, 12.172], [6.546, 8.945, 17.211], [6.74, 0.998, 17.307], [1.567, 4.659, 22.98], [10.295, 2.215, 15.359], [8.572, 6.104, 21.45], [8.504, 8.708, 18.795], [8.248, 6.068, 12.117], [10.236, 7.558, 18.745], [0.189, 4.069, 17.938], [1.572, 1.452, 19.091], [6.815, 2.268, 20.974], [10.139, 2.462, 18.881], [1.56, 2.215, 22.917], [5.108, 8.793, 19.238], [3.316, 3.511, 22.556], [0.335, 9.247, 17.827], [6.817, 3.518, 22.56], [3.583, 6.546, 17.121], [5.07, 9.909, 22.976], [3.516, 2.502, 18.761], [10.314, 7.511, 20.959], [3.447, 7.552, 18.821], [8.557, 1.033, 19.356], [3.139, 9.242, 17.654], [8.408, 10.174, 17.344], [5.037, 10.174, 17.808], [6.82, 10.238, 21.163], [8.573, 9.916, 22.974], [6.857, 2.213, 18.902], [3.32, 4.982, 21.164], [1.339, 0.744, 15.521], [6.813, 7.538, 18.758], [10.316, 10.237, 21.153], [3.068, 4.04, 17.67], [3.315, 2.261, 20.968], [8.327, 3.541, 18.751], [5.07, 0.852, 21.454], [10.32, 8.765, 22.542], [1.568, 0.849, 21.442], [10.309, 2.265, 20.963], [9.72, 1.284, 13.747], [5.246, 4.57, 15.454], [8.636, 6.25, 19.29], [8.568, 2.223, 22.926], [5.07, 6.1, 21.453], [5.367, 3.486, 18.528], [3.321, 8.763, 22.546], [6.83, 7.516, 20.968], [3.323, 7.509, 20.964], [3.322, 10.234, 21.156], [5.064, 4.661, 22.984], [1.078, 3.666, 15.114], [5.084, 1.041, 19.372], [1.569, 7.468, 22.912], [10.153, 6.466, 17.0], [8.791, 4.986, 17.387], [1.649, 0.177, 17.338], [8.58, 7.472, 22.925], [6.819, 4.989, 21.171], [8.695, 9.871, 15.542], [8.568, 0.856, 21.448], [1.569, 6.095, 21.446], [4.978, 5.082, 17.239], [5.063, 2.218, 22.93], [6.918, 5.975, 17.358], [5.075, 7.469, 22.923], [8.569, 4.666, 22.981], [10.319, 4.982, 21.16], [5.062, 6.273, 19.294], [6.825, 8.766, 22.552], [10.315, 3.512, 22.552], [1.571, 9.909, 22.967], [2.876, 2.54, 13.881], [10.129, 5.119, 14.042], [3.582, 1.191, 17.29], [1.588, 6.719, 19.226], [2.284, 6.412, 14.62], [5.666, 5.926, 13.62], [6.68, 2.938, 14.904], [1.694, 5.312, 16.485], [10.006, 1.299, 17.248], [1.397, 3.122, 11.96], [10.076, 1.889, 11.754], [7.425, 10.459, 13.685], [4.88, 8.057, 10.021], [0.066, 9.572, 14.415]]}, "structure_after_r2SCAN": {"cell_angstrom": [10.5, 10.5, 28.0], "elements": "Si O Si O O O O O O Si O O O O Si Si O Si O Si O O O O Si O Si Si O O Si O O Si Si Si O O O Si O Si O O O Si Si Si Si O O O O O O O O O O O Si Si O O Si O O Si O O O O O O O Hf Hf O O Hf O O O Hf O O Hf O Hf O O Hf O Hf O O Hf Hf O O Hf O O Hf O O O O Hf Hf Hf O O O O O Hf O Hf O O O O O O O O Hf Hf O O O Hf Hf Hf O O O O O O Hf Hf O Na Na O O O Na Na Tb O O Tb Na O Na", "tags": "00010100001101010001111001111001111101100101001000011001000111011110001111212111112121212121211111221211212122221112212222211211122122121222122211111111111111", "positions_angstrom": [[9.522, 5.212, 6.238], [1.116, 10.161, 7.448], [8.882, 2.516, 6.231], [3.359, 9.175, 11.33], [2.77, 6.05, 5.405], [8.98, 3.541, 12.471], [8.828, 3.955, 5.454], [6.67, 3.954, 8.804], [2.35, 8.626, 5.523], [1.227, 9.735, 5.859], [9.472, 8.459, 12.093], [9.463, 3.716, 15.59], [7.623, 1.512, 5.964], [1.491, 7.859, 12.703], [9.323, 7.994, 6.178], [3.39, 4.504, 8.955], [2.025, 3.406, 5.143], [4.542, 7.228, 8.688], [2.175, 1.933, 7.194], [2.705, 0.084, 11.122], [8.506, 1.321, 10.321], [0.192, 1.347, 8.999], [1.094, 10.191, 11.588], [5.944, 7.46, 7.87], [6.15, 8.318, 6.49], [3.574, 1.18, 11.959], [8.165, 7.536, 11.494], [9.82, 8.08, 9.239], [2.649, 0.576, 9.561], [8.635, 5.38, 7.606], [1.447, 2.0, 5.736], [6.683, 7.944, 11.919], [5.854, 2.034, 10.75], [4.966, 8.581, 11.541], [9.19, 4.8, 11.542], [1.639, 4.608, 11.36], [1.71, 0.561, 5.016], [4.195, 3.151, 9.243], [4.327, 7.515, 12.744], [3.375, 7.465, 5.974], [9.518, 6.581, 5.395], [5.271, 1.152, 12.01], [7.717, 8.217, 6.07], [4.364, 5.74, 9.27], [3.365, 7.484, 7.599], [2.111, 4.739, 6.119], [0.576, 8.556, 11.562], [8.258, 4.146, 8.581], [6.875, 0.624, 7.13], [3.033, 4.495, 7.415], [9.944, 7.774, 7.684], [5.83, 1.65, 13.399], [0.212, 5.393, 11.668], [5.924, 9.937, 6.582], [8.842, 2.826, 7.829], [9.719, 9.625, 9.614], [4.935, 7.755, 5.518], [0.576, 4.932, 6.618], [10.242, 9.147, 5.489], [0.665, 7.761, 10.142], [9.167, 0.554, 9.113], [5.73, 2.652, 9.262], [5.98, 1.523, 8.122], [8.516, 7.367, 9.912], [2.822, 6.893, 13.059], [8.996, 4.388, 9.991], [5.637, 10.071, 11.82], [1.67, 0.915, 8.346], [10.326, 1.927, 5.859], [8.086, 10.448, 7.975], [2.022, 4.649, 9.787], [2.727, 5.529, 12.152], [7.186, 8.709, 16.933], [7.463, 0.762, 17.062], [2.269, 4.5, 22.722], [10.951, 2.28, 15.181], [9.274, 5.945, 21.192], [9.158, 8.548, 18.552], [8.268, 6.019, 12.129], [10.906, 7.445, 18.502], [0.853, 3.894, 17.693], [2.262, 1.283, 18.802], [7.517, 2.109, 20.716], [10.809, 2.276, 18.618], [2.262, 2.057, 22.66], [5.801, 8.641, 18.989], [4.018, 3.352, 22.299], [0.948, 9.161, 17.567], [7.519, 3.359, 22.303], [4.323, 6.403, 16.863], [5.772, 9.751, 22.719], [4.24, 2.328, 18.492], [11.016, 7.352, 20.701], [4.15, 7.391, 18.561], [9.267, 0.861, 19.122], [3.805, 9.091, 17.425], [9.151, 9.956, 17.043], [5.737, 9.99, 17.528], [7.522, 10.079, 20.906], [9.275, 9.757, 22.717], [7.561, 1.998, 18.631], [4.022, 4.823, 20.907], [2.032, 0.752, 15.324], [7.478, 7.372, 18.495], [11.018, 10.078, 20.895], [3.766, 3.885, 17.459], [4.017, 2.102, 20.711], [9.004, 3.359, 18.506], [5.772, 0.694, 21.197], [11.022, 8.606, 22.285], [2.27, 0.691, 21.184], [11.011, 2.106, 20.705], [10.117, 1.286, 13.74], [5.808, 4.427, 15.14], [9.325, 6.105, 19.058], [9.27, 2.064, 22.668], [5.772, 5.942, 21.196], [6.089, 3.278, 18.199], [4.023, 8.604, 22.289], [7.532, 7.357, 20.71], [4.026, 7.351, 20.706], [4.024, 10.075, 20.898], [5.766, 4.503, 22.727], [1.776, 3.691, 14.926], [5.784, 0.862, 19.11], [2.271, 7.309, 22.654], [10.783, 6.35, 16.804], [9.441, 4.856, 17.199], [2.347, 0.032, 17.072], [9.282, 7.313, 22.667], [7.521, 4.83, 20.913], [9.357, 9.435, 15.298], [9.27, 0.698, 21.19], [2.271, 5.937, 21.188], [5.667, 4.898, 16.947], [5.765, 2.06, 22.673], [7.58, 5.801, 17.114], [5.777, 7.31, 22.665], [9.271, 4.508, 22.724], [11.021, 4.824, 20.903], [5.749, 6.107, 19.057], [7.527, 8.607, 22.295], [11.017, 3.353, 22.295], [2.273, 9.751, 22.71], [3.87, 2.4, 14.45], [10.793, 5.48, 14.041], [4.298, 1.04, 17.004], [2.279, 6.571, 18.93], [2.542, 6.531, 14.582], [5.994, 5.999, 13.4], [7.417, 3.078, 14.127], [2.325, 5.245, 16.384], [10.578, 1.187, 16.947], [1.424, 3.095, 11.784], [10.169, 1.844, 11.666], [7.888, 10.144, 13.622], [4.93, 8.078, 9.987], [0.728, 9.706, 14.174]]}, "notes_on_the_results": {"known_limit": "Where our DFT code holds a lanthanide's 4f shell in the core, it uses pslibrary's PAW files with an added f projector. That projector was set by agreement with VASP, so a repeat in VASP isn't wholly independent. "}, "run_times": ["melt and quench of 2 cells with the learned potential PET-MAD, 64 runs (158 atoms): 2,491 to 6,196 s each on 4 vCPUs (AMD EPYC, Intel Xeon).", "r²SCAN relaxation in our DFT code, 127 runs (158 atoms): 100 to 1,220 s each on 16 vCPUs (AMD EPYC, Intel Xeon).", "HSE06 single point in our DFT code, 4 runs (158 atoms): 748 to 918 s each on 16 vCPUs (Intel Xeon)."]}